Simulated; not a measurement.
{"formula": "Cd3ZnTe4", "space_group": "P-43m", "property": "point defect", "of": {"defect": "Zn on Cd's site"}, "method": {"name": "r²SCAN+rVV10 supercell at one k-point, searched from several starting structures in PBEsol, corrected for its size, and set against HSE06's band edges, with the energies of the states that are stable or nearly so from a larger supercell of 96 atoms", "program": "VASP 6.6.1, with our DFT code for the band edges and the permittivity, and pydefect 0.10.1 for the correction", "known_error": "This sort of defect wasn't checked systematically, but donors' levels deeper than 0.1 eV were 0.4 eV from measured ones on average, and anion vacancies' 0.6 eV; formation energies were 0.5 eV off for Schottky and Frenkel pairs, nearly all in halides, and a like calculation of neutral oxygen vacancies was 0.8 eV off; those tests had no larger supercell."}, "notes": ["Charges from +2 to −2 were calculated, in a supercell of 48 atoms whose images lie 11.1 Å apart. There, at one mean-value k-point, away from Γ, VASP relaxed 19 defect structures with PBEsol, and then, with r²SCAN+rVV10, the best at each charge that the defect held. A relaxation stops, often at its first step in the second functional, once it is predicted to gain under 4 meV more in the first or 8 meV in the second, and that gain is counted. One that runs out of steps may have up to 50 meV left. The size correction (after Kumagai and Oba) uses a static permittivity of 10.5.", "An electron that might trap itself beside it wasn't sought. Only the nearest neighbours are listed, so longer bonds may be left out.", "The remaining notes are on the crystal's structure and ground state.", "The gap in r²SCAN+rVV10 is typically 20 to 30% too narrow, by our tests.", "With spin–orbit coupling a gap in r²SCAN+rVV10 is usually too narrow, so it needn't be nearer the real one than the gap without."], "caution": "Some of these results are doubtful; see the notes after them.", "structure": {"cell": {"a": 6.406}, "sites": [["Cd", "3c", 0, 0.5, 0.5], ["Zn", "1a", 0, 0, 0], ["Te", "4e", 0.2393, 0.2393, 0.2393]], "relaxed_in": "r²SCAN+rVV10", "starting_structure": "an ordered model of a disordered alloy, made by putting other elements into a structure from the Materials Project or the Crystallography Open Database and relaxing it with the learned potential PET-OMat"}, "values": {"host_band_gap_eV": 1.71, "stable_charges": [0], "transition_levels": [], "formation_energy_with_fermi_level_at_valence_band_top_eV": {"0": 0.04}, "formation_energy_with_fermi_level_in_mid_gap_eV": 0.04, "growth_for_these_energies": {"favours_the_defect": "most", "chemical_potentials_from_elements_at_0_K_eV": {"Zn": -0.04, "Cd": 0.0}, "in_equilibrium_with": ["the phases into which the crystal would decompose, in its place", "solid CdTe from the Materials Project", "solid ZnTe from the Materials Project"]}}, "ground_state": {"method": "r²SCAN+rVV10", "program": "our DFT code", "energy_above_hull_meV_per_atom": 8, "magnetic_order": "none"}, "notes_on_the_results": {"notes": ["Aligned by the mean electrostatic potential, HSE06's valence-band top lies 0.23 eV below r²SCAN+rVV10's, and its conduction-band bottom 0.20 eV above r²SCAN+rVV10's, whose gap is 1.28 eV with the supercell's settings. These values leave out spin–orbit coupling, which narrows the ground state's gap by 0.26 eV. Unless it is said below, a deep level stays put while those edges move, so its depth changes by that edge's shift.", "With r²SCAN+rVV10, VASP also relaxed the states that are stable or nearly so in a larger supercell, of 96 atoms whose images lie 15.7 Å apart, and corrected them likewise. That changed their energies by 0.00 eV at 0. The results include those changes, while the structures and any other state's energy are the first cell's. Counting from the valence-band top, the first cell alone gave no level in the gap.", "The defect is neutral at every Fermi level, with no level in the gap.", "At a charge of 0, it has 4 Te at 2.67 Å, where Cd had 4 Te at 2.82 Å.", "These energies put the crystal 8 meV per atom above its competing phases of other formulas, which is within the functional's error, so it is taken as level with them, which narrows the chemical potentials' range or fixes them.", "With the Fermi level at the valence-band top, the formation energy is 1.17 eV at a charge of +2. By these runs that charge is never stable, and in a larger cell the defect may not keep it."]}, "run_times": {"this_property": ["Our DFT code, r²SCAN single point, 2 runs (8 atoms): 6 s (32 k-points) and 8 s (128 k-points) on 4 vCPUs (AMD EPYC).", "Our DFT code, r²SCAN single point with band energies, 3 runs (8 atoms): from 8 s (32 k-points, bands at 19 k-points) to 10 s (5×5×5 k-mesh, bands at 4 k-points) on 4 vCPUs (AMD EPYC), summing to 26 s.", "Our DFT code, HSE06 single point with band energies (8 atoms, 54 k-points, bands at 1 k-point): 37 s on 16 vCPUs (AMD EPYC).", "Our DFT code, r²SCAN DFPT Γ-point phonons, permittivity and Born charges with their ground state (8 atoms, 5×5×5 k-mesh, 7×7×7 k-mesh for the density and further k-points of its own for the field's response): 77 s on 16 vCPUs (AMD EPYC).", "pydefect, finite-size charge corrections, 16 runs: 2 to 3 s each on 4 vCPUs, summing to 39 s.", "Its runs, timed or not, include those on the perfect crystal, and any on an element, but not those behind its hull of competing phases."]}}